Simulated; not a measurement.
{"step": "CoH(PF3)4* → CoH(PF3)3* + PF3*", "covered_by": "H*, 12 in the cell, or 8.1 a nm²", "face": "CoSi₂(111)", "about": "Part of a network of reactions for the thermal atomic layer deposition of CoSi2 on itself. The slab was cut from the crystal at rev-vdW-DF2's lattice (a = 5.349 Å), and is 10.7 Å thick, with its lowest 50% of atoms held and Si outermost. In rev-vdW-DF2 it had the lowest surface energy of 18 endings of 9 low-index faces that aren't polar, each in its smallest cell, at chemical potentials midway between those of the film's equilibria with its two neighbouring solids. In rev-vdW-DF2's tests of this slab with Cl, CO and an adatom, a finer k-mesh than the energies' moved an energy of adsorption by up to 0.02 eV (1.6%), a wider cell (where the site was the same) by 0.01 eV (1.2%), and more held layers by 0.09 eV (7.5%), where the percentages are of those energies' mean size.", "method": "Plane-wave PAW DFT in our DFT code. rev-vdW-DF2 made the structures and vibrations, from starts that learned potentials proposed, and r²SCAN+rVV10, optB88-vdW and RPBE are single points on those structures. optB88-vdW is close kin to rev-vdW-DF2, so their agreement shows little. RPBE has no dispersion, so it binds large fragments too weakly, to the slab and to each other. A star marks what is adsorbed. Energies are electronic, with no zero-point energy unless they say so. PET-MAD ran with D3 dispersion. The slab is Co48Si96, with its lowest 72 atoms held, in a cell of 1.49 nm² by 30 Å, with a dipole correction. Its k-mesh is 2×2 shifted for structures and 3×3 shifted for energies, which are extrapolated from a Gaussian smearing of 0.2 eV. Each energy had a search for lower electronic states. rev-vdW-DF2's also tested for a magnet, and the other methods have spin only where it found one. In a bond or a structure the slab's atoms are marked (s) and the layer's (l), and z is from the slab's highest atom under the layer alone. Atoms count as bonded within 1.22 times the sum of their covalent radii plus 0.1 Å, and hollows of different stacking aren't told apart. Wavenumbers are with the slab held still, so by the reduced mass the stretch of a bond to one of its atoms is too low, by up to about half where that atom is much the lighter. The layer is held still too, so the stretch of a heavy atom's bond to one of its light atoms can be several times too low. The layer's copies are spectators, and whatever the equation names is added to them. Every structure has that same count, which stay whole on the slab but are arranged anew, and its energy is taken against the layer alone, as its own search arranged it, which needn't be the lowest way. What is added can squeeze the spectators into the rest of a small cell, which can cost more than on a wide face at this coverage. Only a metal atom that is added, bare or in a complex, may bond to spectators, and not if one of its ligands is their like. Any other bond to one counts as another species, and so as another step. Whether such a layer would form, or last at a process's temperature, isn't tested here. Each reactant and product is at its lowest found, in a cell of its own with the whole layer. But CoH(PF3)4* was sought by landing the free molecule, so a lower form may lie behind a barrier. A path may pass through such a form, and the values still count from the given one.", "the_layer_alone_in_rev-vdW-DF2": {"copies_by_their_bonds": {"H to 1 Co and 1 Si": 12}}, "search": "The learned potential PET-MAD began 18 scans and 40 guesses with the bonds half made, tried tops in 112 further arrangements of the spectators, and refined the lowest. DFT tried 3 of its lowest paths, and a lower one may exist. Moves between sites, of the spectators too, are taken to be faster than the step.", "known_errors": ["Against 15 barriers of small molecules on Ru, Rh, Ir and NiAl, derived from measurements (three are those of functionals that match molecular beams, one of them RPBE), the mean absolute error was 0.41 eV (46% of the mean size) in rev-vdW-DF2, 0.50 (55%) in r²SCAN+rVV10, 0.35 (39%) in optB88-vdW and 0.16 (18%) in RPBE. On average rev-vdW-DF2 put the 7 from the gas 0.56 eV (77%) too low, the 5 splittings on the surface 0.29 eV (31%) too low and the 3 recombinations 0.28 eV (22%) too high. In rev-vdW-DF2, 29 differences between them of over 0.2 eV (0.87 on average) were 58% off, and 86% had the right sign. So rev-vdW-DF2 missed our pass mark (0.2 eV and 25%, with differences under 50% off and 85% right in sign). RPBE met it. Trends between faces are barely tested. No measured case had a halogen, a precursor or a large ligand, or was on Mo or a silicide.", "In all 26 whole reactions that were checked against tabulated enthalpies (of metal halides, carbonyls and RuO₄), all four methods put the way from the gaseous precursor to the film too far uphill, by a mean 1.6 to 1.9 eV a molecule (47% to 57% of the mean size). Their spread doesn't show this error, and how it's shared among the steps is unknown.", "That check is of clean faces. Among spectators only two values were checked, water's binding among O on Ru and CO's barrier to burning among O on Rh (with 0.44 of a layer, against the measured 0.5), and the mean absolute error was 0.18 eV (20% of the mean size) in rev-vdW-DF2, 0.33 (37%) in r²SCAN+rVV10, 0.18 (21%) in optB88-vdW and 0.27 (30%) in RPBE. These are too few for a pass.", "A lower arrangement may exist. A fragment that is no step's reactant has seldom had such a start.", "Of 161 random states and tops on covered faces, a search twice as long from another seed found one lower by over 0.1 eV for 29 (18%), by 1.12 eV at most, and only a higher one for 25. It found one for 1 of the 2 that had none.", "In 14 random cases with no spin in the narrower cells, VASP's r²SCAN+rVV10 gave the saddles' heights over their two ends within 0.008 eV of this program's on average (1.0% of their mean size), and 0.04 eV at worst."], "outcome": "On the lowest proposed path DFT couldn't converge this step's saddle, so the barrier is only an estimate, which may be too high or too low. The top is no stationary point: DFT relaxed it with its reacting coordinates held where PET-MAD's path was highest, and with springs on any other bond within the adsorbate that was about to part. Its distances from the slab were held too, as a first relaxation slid away from that point or was otherwise unsound. ", "top_above_the_reactants_eV": {"clean": {"rev-vdW-DF2": 1.64, "r²SCAN+rVV10": 1.9, "optB88-vdW": 1.55, "RPBE": 1.81}}, "top_above_the_free_molecule_eV": {"clean": {"rev-vdW-DF2": 1.09, "r²SCAN+rVV10": 1.29, "optB88-vdW": 0.8, "RPBE": 2.07}}, "in_rev-vdW-DF2": {"apart": {"CoH(PF3)4*": "it lies clear of the slab"}, "at_the_top": {"bonds_to_the_slab_Å": {"P3–Si(s)": [2.59], "H18–Si(s)": [1.78]}, "own_bonds_Å": {"Co1–P3": 2.56, "F2–P3": 1.67, "P3–F4": 1.6, "P3–F5": 1.64, "Co1–P7": 2.08, "F6–P7": 1.57, "P7–F8": 1.57, "P7–F9": 1.57, "Co1–P11": 2.07, "F10–P11": 1.59, "P11–F12": 1.6, "P11–F13": 1.58, "Co1–P15": 2.06, "F14–P15": 1.6, "P15–F16": 1.58, "P15–F17": 1.6, "Co1–H18": 1.63}, "bader_charge_e": -0.84, "bader_charges_e": {"Co1": 0.1, "F2": -0.8, "P3": 1.99, "F4": -0.8, "F5": -0.79, "F6": -0.79, "P7": 2.41, "F8": -0.79, "F9": -0.79, "F10": -0.82, "P11": 2.29, "F12": -0.8, "F13": -0.79, "F14": -0.8, "P15": 2.3, "F16": -0.79, "F17": -0.81}, "work_function_eV": {"the_layer_alone": 4.3, "with_it": 5.37}, "wavenumbers_cm-1": "36i 21 26 28 40 46 52 58 62 65 70 75 97 105 107 130 160 167 173 185 191 207 209 220 267 294 325 334 338 349 351 364 377 387 395 486 489 491 503 573 578 593 660 753 760 770 777 781 808 816 848 857 871 1315", "to_the_nearest_spectators_Å": ["F2–H(l) 2.49", "F17–H(l) 2.65", "F10–H(l) 2.67"]}}, "notes": ["In RPBE the reactant lies above the free molecule at this structure, so barriers and rates from that state mean little there."], "run_times": ["a search for a fragment's layers with the learned potential PET-MAD (179 atoms): 4,039 s on 16 vCPUs (Intel Xeon).", "anneals by molecular dynamics, and relaxations with a learned potential, and not DFT (156 atoms): 36 s on one shared H100.", "relaxations with a learned potential, and not DFT (156 atoms): 1 s on one shared H100.", "rev-vdW-DF2 relaxation of a slab in our DFT code, 4 runs (156 atoms): 91 to 229 s each on 16 vCPUs (AMD EPYC, Intel Xeon).", "rev-vdW-DF2 single point on a slab in our DFT code, with a search for lower electronic states, 4 runs (156 to 174 atoms): 85 to 2,101 s each on 16 vCPUs (AMD EPYC, Intel Xeon).", "a search for a fragment's poses with the learned potential PET-MAD (162 atoms): 2,260 s on 16 vCPUs (Intel Xeon).", "a search for a step's saddles with the learned potential PET-MAD, 2 runs (162 to 174 atoms): 4,463 to 5,706 s each on 16 vCPUs (AMD EPYC, Intel Xeon).", "a search for a fragment's poses among spectators with the learned potential PET-MAD (174 atoms): 880 s on 16 vCPUs (Intel Xeon).", "rev-vdW-DF2 search for a saddle and its ends in our DFT code, with the learned potential PET-MAD choosing the steps, 2 runs (174 atoms): 5,450 to 13,525 s each on 16 vCPUs (Intel Xeon).", "r²SCAN+rVV10 single point on a slab in our DFT code, with a search for lower electronic states, 2 runs (156 to 174 atoms): 803 to 879 s each on 16 vCPUs (Intel Xeon).", "optB88-vdW single point on a slab in our DFT code, with a search for lower electronic states, 2 runs (156 to 174 atoms): 81 to 251 s each on 16 vCPUs (AMD EPYC, Intel Xeon).", "RPBE single point on a slab in our DFT code, with a search for lower electronic states, 2 runs (156 to 174 atoms): 118 to 175 s each on 16 vCPUs (Intel Xeon).", "rev-vdW-DF2 relaxation of a held top in our DFT code, with the learned potential PET-MAD choosing the steps (174 atoms): 332 s on 16 vCPUs (Intel Xeon).", "rev-vdW-DF2 force constants of an adsorbate by finite differences in our DFT code, 3 runs (174 atoms): 1,353 to 1,566 s each on 16 vCPUs (Intel Xeon)."]}